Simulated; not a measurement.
{"material": "amorphous Ta₀.₉Ga₀.₁O₂.₄ on monolayer WSe₂", "family": "amorphous insulators on monolayer channels", "design": {"channel": "WSe2", "host": "Ta", "guest": "Ga", "share": 0.1, "nitrogen": 0}, "what": "one periodic stack of amorphous Ta₀.₉Ga₀.₁O₂.₄ and monolayer WSe₂, with two interfaces", "formula": "Ga3Ta31W12H8O86Se24", "method": "A stack is periodic, with one perfect trigonal prismatic sheet of 12 formula units between the two faces of a film of the insulator. The film was melted and quenched alone by the learned potential PET-MAD, with every mass set to 25 u, and four hydrogens on each face, which extra anions balance (two H₂O in an oxide). Restraints kept it within 21 Å, the anions apart, and each hydrogen on an anion near its face. That potential, with D3's dispersion, laid the sheet on the film and set the stack's height. Then r²SCAN+rVV10 relaxed its atoms for up to about eight steps at Γ, and r²SCAN at one other k-point lined up the sheet and the film's middle by the potentials at their atoms. The insulator's edges are medians over 6 cells of the glass alone, which PET-MAD quenched and r²SCAN relaxed. They are from PBE0 with 1/ε∞ of exact exchange, in one snapshot of PET-MAD's zero-point and 300 K vibrations. The sheet is cut from the 2H crystal, as r²SCAN+rVV10 relaxes that. Its edges are the free sheet's in HSE06, each moved as spin–orbit coupling moves r²SCAN's. The code is our DFT code, but for the crystal, the spin–orbit shifts and the glass's ε∞, which are VASP's.", "check_against_measurements": {"summary": "This method failed its check, against 20 barriers for holes by photoemission on MoS₂ and WS₂ of one or more layers. A change of insulator was 1.31 eV off (root mean square), where 0.5 was allowed and predicting no change gives 1.28. The values were 1.0 eV off, and the worst, one each of TiO₂ and ZnO, 2.5 eV. Three changes of channel on silica were 0.95 eV off, against 0.57. Six conduction edges by internal photoemission were from 0.4 eV too low to 1.4 eV too high. These figures are from before hydrogen was tethered to the anions in the melt. The channel's gap, which the barrier for electrons subtracts, is unchecked, as are the density, the permittivity and the bonds.", "properties": {}}, "caveats": ["The barriers rest on the dipoles of the film's faces, which the potential and the assumed amount of hydrogen set, and the standard errors leave that out. The potential feels no long-range field, and nothing keeps a film unpolarised. So a stack's barriers are for the film's middle, between faces whose own can differ by 2 eV. An insulator that is grown on a sheet may meet it quite differently, and its screening of the sheet's gap isn't included.", "A stack has a gap if r²SCAN gives it over 0.3 eV at its one k-point. The others are averaged in, and the mean is unsound if they are the majority.", "By our own rule, a cell is partly crystallised if its cations' strongest Bragg peak is over half a perfect crystal's. Glassy ones have 0.15 to 0.4 of it, and some lie between.", "The hybrid's gaps of these glasses can miss those of real films by about 2 eV either way. Silica's is 9.9 eV against a measured 8.9 (Afanas'ev and Stesmans, 2000).", "The quick quench leaves defects in some films, such as molecules of water, or silicon with under four anions."], "this_stack": {"electron_barrier_ev": -0.208, "hole_barrier_ev": 4.102, "r2scan_gap_at_one_k_point_ev": 1.358}, "mean_of_all_stacks": {"electron_barrier_ev": 0.244, "hole_barrier_ev": 3.649, "percent_with_a_gap": 100.0}, "partly_crystallised": false, "strongest_bragg_peak_of_the_cations": 0.248, "closest_pair_across_without_hydrogen": {"atoms": "Se–O", "angstrom": 2.9}, "hydrogens_on_no_anion": 0, "oxygens_with_two_or_more_hydrogens": 1, "quench_ps": 13.8, "structure_from_learned_potential": {"lattice_angstrom": [[11.424, 0.0, 0.0], [-5.712, 9.894, 0.0], [0.0, 0.0, 25.6]], "sites_fractional": [["W", 0.1699, 0.6672, 0.056], ["Se", 0.8354, 0.3323, 0.9917], ["Se", 0.836, 0.3346, 0.1217], ["W", 0.3361, 0.0007, 0.0568], ["Se", 0.0026, 0.6664, 0.9908], ["Se", 0.0033, 0.6682, 0.1196], ["W", 0.1678, 0.1666, 0.0576], ["Se", 0.8347, 0.8338, 0.9909], ["Se", 0.8362, 0.832, 0.1206], ["W", 0.3352, 0.5018, 0.0575], ["Se", 0.0022, 0.1663, 0.9921], ["Se", 0.001, 0.1663, 0.1222], ["W", 0.5023, 0.8342, 0.057], ["Se", 0.1691, 0.4997, 0.9917], ["Se", 0.1678, 0.5009, 0.1218], ["W", 0.5034, 0.3342, 0.0576], ["Se", 0.1701, 0.0023, 0.9917], ["Se", 0.1676, 0.9986, 0.1214], ["W", 0.6689, 0.6666, 0.0563], ["Se", 0.3353, 0.3347, 0.9942], ["Se", 0.3356, 0.3341, 0.1224], ["W", 0.8352, 0.9996, 0.0569], ["Se", 0.5015, 0.6671, 0.992], ["Se", 0.5036, 0.6682, 0.1221], ["W", 0.6691, 0.1666, 0.0572], ["Se", 0.3367, 0.8348, 0.9916], ["Se", 0.3349, 0.8335, 0.1215], ["W", 0.8355, 0.4999, 0.0561], ["Se", 0.5032, 0.168, 0.9925], ["Se", 0.5022, 0.1666, 0.1223], ["W", 0.0021, 0.8338, 0.0554], ["Se", 0.6679, 0.4991, 0.9917], ["Se", 0.6708, 0.5015, 0.1217], ["W", 0.0022, 0.3333, 0.0568], ["Se", 0.6689, 0.0003, 0.9923], ["Se", 0.6694, 0.9999, 0.1222], ["O", 0.3382, 0.157, 0.7728], ["O", 0.919, 0.2057, 0.2876], ["O", 0.1625, 0.1818, 0.6725], ["Ta", 0.0284, 0.9151, 0.4033], ["O", 0.176, 0.0763, 0.577], ["O", 0.8113, 0.9381, 0.6887], ["O", 0.7481, 0.3006, 0.2813], ["O", 0.8272, 0.1524, 0.5035], ["Ta", 0.8301, 0.4914, 0.2928], ["Ta", 0.4887, 0.2867, 0.4243], ["O", 0.4736, 0.3952, 0.7111], ["O", 0.3322, 0.8205, 0.7192], ["O", 0.1968, 0.9493, 0.8537], ["O", 0.8311, 0.7815, 0.4193], ["O", 0.7488, 0.6546, 0.7327], ["O", 0.5944, 0.5988, 0.3593], ["O", 0.119, 0.6023, 0.4118], ["Ta", 0.5172, 0.7148, 0.5902], ["O", 0.8404, 0.6033, 0.3511], ["O", 0.1189, 0.9413, 0.4663], ["Ta", 0.8103, 0.2535, 0.4488], ["O", 0.304, 0.2573, 0.4534], ["Ta", 0.7622, 0.2254, 0.7253], ["O", 0.7044, 0.8878, 0.4715], ["O", 0.5546, 0.2766, 0.6414], ["O", 0.9444, 0.0327, 0.4426], ["Ta", 0.2567, 0.1733, 0.315], ["O", 0.5912, 0.6422, 0.636], ["Ta", 0.6356, 0.0483, 0.8228], ["O", 0.4968, 0.0753, 0.8523], ["O", 0.0126, 0.5456, 0.307], ["O", 0.9395, 0.4227, 0.4809], ["O", 0.6493, 0.477, 0.2739], ["O", 0.1309, 0.8475, 0.6127], ["O", 0.9055, 0.924, 0.3434], ["O", 0.1727, 0.6655, 0.2227], ["Ta", 0.1208, 0.2111, 0.4532], ["O", 0.6374, 0.3892, 0.3799], ["Ga", 0.7405, 0.9974, 0.6357], ["O", 0.3368, 0.6255, 0.6107], ["O", 0.0534, 0.168, 0.5231], ["Ta", 0.8884, 0.8007, 0.7666], ["O", 0.7374, 0.9827, 0.3203], ["Ta", 0.4972, 0.1075, 0.515], ["O", 0.5777, 0.2022, 0.7354], ["O", 0.2408, 0.4025, 0.4949], ["Ta", 0.8888, 0.5311, 0.5261], ["O", 0.3957, 0.3241, 0.3612], ["O", 0.5109, 0.5847, 0.5381], ["O", 0.0464, 0.8132, 0.7201], ["O", 0.3126, 0.0335, 0.68], ["O", 0.7285, 0.4526, 0.5676], ["O", 0.3206, 0.9767, 0.5324], ["O", 0.9533, 0.7433, 0.8216], ["Ta", 0.4083, 0.4091, 0.5142], ["O", 0.9349, 0.4448, 0.588], ["O", 0.319, 0.0556, 0.309], ["Ta", 0.7218, 0.3178, 0.6166], ["O", 0.5433, 0.4754, 0.4517], ["O", 0.7775, 0.0984, 0.402], ["O", 0.8875, 0.5857, 0.2289], ["O", 0.0999, 0.8274, 0.3678], ["O", 0.7676, 0.8355, 0.8062], ["Ta", 0.764, 0.9211, 0.3926], ["O", 0.1245, 0.375, 0.6165], ["Ta", 0.438, 0.2164, 0.7057], ["Ta", 0.122, 0.9112, 0.5443], ["O", 0.8392, 0.9565, 0.22], ["O", 0.5007, 0.8445, 0.8065], ["O", 0.16, 0.5862, 0.5297], ["Ta", 0.4915, 0.8196, 0.4573], ["Ta", 0.9797, 0.0915, 0.7022], ["Ta", 0.4981, 0.8307, 0.7233], ["O", 0.3517, 0.315, 0.2674], ["O", 0.3499, 0.6304, 0.4477], ["O", 0.0991, 0.0956, 0.2743], ["Ga", 0.5785, 0.5792, 0.7028], ["O", 0.5523, 0.0074, 0.4758], ["Ta", 0.1888, 0.8398, 0.68], ["Ta", 0.8499, 0.9945, 0.5209], ["O", 0.7095, 0.9042, 0.5733], ["O", 0.4922, 0.6692, 0.7317], ["O", 0.5788, 0.8083, 0.3916], ["Ta", 0.346, 0.1018, 0.8402], ["O", 0.4579, 0.5865, 0.2681], ["O", 0.3737, 0.8584, 0.415], ["O", 0.1361, 0.6485, 0.6573], ["O", 0.3299, 0.3356, 0.5789], ["O", 0.4006, 0.1016, 0.4077], ["O", 0.7263, 0.0134, 0.869], ["O", 0.0662, 0.3288, 0.4261], ["O", 0.8051, 0.3822, 0.6863], ["Ta", 0.1392, 0.5408, 0.6035], ["O", 0.6473, 0.2518, 0.4588], ["O", 0.8027, 0.5513, 0.4661], ["Ta", 0.3896, 0.9626, 0.3555], ["O", 0.8366, 0.322, 0.3767], ["Ta", 0.9079, 0.0322, 0.2797], ["O", 0.0042, 0.0029, 0.7578], ["O", 0.0088, 0.7098, 0.5336], ["Ta", 0.1419, 0.2146, 0.6011], ["O", 0.4659, 0.7867, 0.5293], ["O", 0.9415, 0.9021, 0.5375], ["Ga", 0.1278, 0.6828, 0.3497], ["Ta", 0.7192, 0.5801, 0.4064], ["Ta", 0.7647, 0.1772, 0.3274], ["O", 0.6471, 0.0165, 0.7434], ["O", 0.3632, 0.2436, 0.8825], ["O", 0.2896, 0.8008, 0.3172], ["O", 0.9463, 0.1031, 0.6174], ["O", 0.6262, 0.167, 0.5668], ["O", 0.4724, 0.2649, 0.5073], ["O", 0.7679, 0.2281, 0.8005], ["O", 0.932, 0.2169, 0.7247], ["Ta", 0.1667, 0.5189, 0.4619], ["O", 0.5514, 0.8618, 0.651], ["O", 0.1412, 0.1121, 0.3823], ["Ta", 0.5038, 0.4721, 0.3053], ["O", 0.734, 0.1538, 0.651], ["O", 0.5662, 0.062, 0.333], ["H", 0.2342, 0.7385, 0.2456], ["H", 0.9845, 0.6303, 0.222], ["H", 0.1285, 0.5912, 0.2473], ["H", 0.3962, 0.5548, 0.239], ["H", 0.0421, 0.8071, 0.8371], ["H", 0.3229, 0.257, 0.9134], ["H", 0.7846, 0.9042, 0.8322], ["H", 0.5243, 0.7828, 0.8229]]}, "structure_after_r2scan": {"lattice_angstrom": [[11.424, 0.0, 0.0], [-5.712, 9.894, 0.0], [0.0, 0.0, 25.6]], "sites_fractional": [["W", 0.1854, 0.6913, 0.0549], ["Se", 0.8512, 0.3568, 0.9904], ["Se", 0.8522, 0.3591, 0.1209], ["W", 0.3519, 0.0251, 0.0556], ["Se", 0.0184, 0.6908, 0.9892], ["Se", 0.0189, 0.6927, 0.1188], ["W", 0.1839, 0.1906, 0.0562], ["Se", 0.8504, 0.8579, 0.9894], ["Se", 0.8519, 0.8557, 0.1196], ["W", 0.351, 0.5257, 0.0559], ["Se", 0.0179, 0.1905, 0.9905], ["Se", 0.0172, 0.1905, 0.1213], ["W", 0.5188, 0.8587, 0.0559], ["Se", 0.1847, 0.524, 0.9901], ["Se", 0.1842, 0.5249, 0.1208], ["W", 0.519, 0.358, 0.056], ["Se", 0.1857, 0.0255, 0.9903], ["Se", 0.1836, 0.0229, 0.1207], ["W", 0.6847, 0.6903, 0.0549], ["Se", 0.3513, 0.359, 0.992], ["Se", 0.3515, 0.3584, 0.1212], ["W", 0.8511, 0.0238, 0.0557], ["Se", 0.5177, 0.692, 0.9904], ["Se", 0.5193, 0.6914, 0.121], ["W", 0.6848, 0.191, 0.0561], ["Se", 0.3529, 0.859, 0.9901], ["Se", 0.3512, 0.8578, 0.1206], ["W", 0.8514, 0.5246, 0.055], ["Se", 0.5191, 0.1915, 0.9906], ["Se", 0.518, 0.1911, 0.1214], ["W", 0.018, 0.858, 0.0542], ["Se", 0.6842, 0.5234, 0.9898], ["Se", 0.6859, 0.5251, 0.1208], ["W", 0.0184, 0.3576, 0.0556], ["Se", 0.6848, 0.0251, 0.9909], ["Se", 0.6856, 0.0246, 0.1215], ["O", 0.3371, 0.1511, 0.7727], ["O", 0.918, 0.2041, 0.2929], ["O", 0.1618, 0.1783, 0.6728], ["Ta", 0.0265, 0.9104, 0.4042], ["O", 0.1705, 0.0596, 0.5811], ["O", 0.8122, 0.9254, 0.6883], ["O", 0.7478, 0.2969, 0.284], ["O", 0.8267, 0.1399, 0.5083], ["Ta", 0.8372, 0.4892, 0.2899], ["Ta", 0.483, 0.2921, 0.4252], ["O", 0.4646, 0.3822, 0.7097], ["O", 0.3242, 0.8082, 0.7168], ["O", 0.1842, 0.9282, 0.8461], ["O", 0.8278, 0.7757, 0.4194], ["O", 0.7369, 0.6437, 0.7281], ["O", 0.6036, 0.605, 0.361], ["O", 0.1104, 0.5962, 0.4154], ["Ta", 0.5087, 0.713, 0.5901], ["O", 0.8449, 0.5948, 0.3519], ["O", 0.11, 0.9221, 0.4676], ["Ta", 0.7734, 0.2185, 0.4532], ["O", 0.3043, 0.2685, 0.4542], ["Ta", 0.7541, 0.2122, 0.7244], ["O", 0.7001, 0.8783, 0.4718], ["O", 0.5463, 0.2652, 0.6397], ["O", 0.9426, 0.0224, 0.4448], ["Ta", 0.266, 0.1754, 0.3159], ["O", 0.5664, 0.6252, 0.6352], ["Ta", 0.6241, 0.0392, 0.8225], ["O", 0.4869, 0.0684, 0.8518], ["O", 0.0151, 0.5364, 0.3097], ["O", 0.9187, 0.3901, 0.4808], ["O", 0.6661, 0.4924, 0.2742], ["O", 0.1626, 0.8311, 0.6066], ["O", 0.905, 0.9197, 0.3443], ["O", 0.1766, 0.6917, 0.2242], ["Ta", 0.1167, 0.2055, 0.4528], ["O", 0.6188, 0.386, 0.3739], ["Ga", 0.7388, 0.9859, 0.6364], ["O", 0.3239, 0.6298, 0.6046], ["O", 0.0553, 0.1591, 0.5237], ["Ta", 0.8784, 0.7933, 0.7601], ["O", 0.7336, 0.9766, 0.3211], ["Ta", 0.4856, 0.1044, 0.5085], ["O", 0.5646, 0.1786, 0.7313], ["O", 0.2329, 0.4004, 0.5007], ["Ta", 0.8922, 0.5169, 0.5257], ["O", 0.3815, 0.3285, 0.3635], ["O", 0.5013, 0.5898, 0.5354], ["O", 0.0307, 0.8075, 0.7093], ["O", 0.3, 0.0207, 0.6797], ["O", 0.7252, 0.4338, 0.5622], ["O", 0.3141, 0.9684, 0.5262], ["O", 0.9456, 0.7321, 0.8122], ["Ta", 0.4019, 0.4073, 0.5166], ["O", 0.924, 0.4266, 0.5907], ["O", 0.31, 0.0416, 0.3175], ["Ta", 0.7104, 0.3003, 0.6146], ["O", 0.5512, 0.4746, 0.4556], ["O", 0.7853, 0.0899, 0.4032], ["O", 0.9011, 0.5827, 0.2272], ["O", 0.0953, 0.82, 0.3682], ["O", 0.7613, 0.8293, 0.8012], ["Ta", 0.755, 0.9078, 0.3926], ["O", 0.1234, 0.367, 0.617], ["Ta", 0.4271, 0.202, 0.7053], ["Ta", 0.1174, 0.8971, 0.5445], ["O", 0.8468, 0.9576, 0.223], ["O", 0.4816, 0.8376, 0.8056], ["O", 0.1225, 0.5692, 0.5297], ["Ta", 0.4872, 0.8199, 0.4601], ["Ta", 0.9793, 0.0844, 0.7022], ["Ta", 0.4906, 0.82, 0.7244], ["O", 0.3897, 0.2969, 0.2689], ["O", 0.3433, 0.6308, 0.4542], ["O", 0.1072, 0.1139, 0.2783], ["Ga", 0.5645, 0.5649, 0.7019], ["O", 0.5816, 0.0341, 0.4666], ["Ta", 0.1828, 0.8263, 0.6781], ["Ta", 0.8474, 0.9843, 0.5217], ["O", 0.7073, 0.8896, 0.5745], ["O", 0.4813, 0.6572, 0.7315], ["O", 0.5676, 0.8082, 0.3924], ["Ta", 0.3311, 0.087, 0.8404], ["O", 0.4492, 0.5649, 0.2709], ["O", 0.3624, 0.8602, 0.4272], ["O", 0.1172, 0.6221, 0.6628], ["O", 0.3298, 0.3311, 0.5812], ["O", 0.3974, 0.0999, 0.418], ["O", 0.7127, 0.0004, 0.8678], ["O", 0.0796, 0.3309, 0.4234], ["O", 0.7916, 0.3655, 0.6851], ["Ta", 0.1253, 0.5272, 0.6061], ["O", 0.6358, 0.2667, 0.4593], ["O", 0.8169, 0.5493, 0.4633], ["Ta", 0.3853, 0.9584, 0.3634], ["O", 0.8162, 0.3037, 0.3835], ["Ta", 0.9112, 0.0332, 0.2827], ["O", 0.0043, 0.9976, 0.7577], ["O", 0.9895, 0.6988, 0.5393], ["Ta", 0.1398, 0.2044, 0.6007], ["O", 0.4721, 0.8134, 0.5322], ["O", 0.9414, 0.8952, 0.5399], ["Ga", 0.1231, 0.6749, 0.3523], ["Ta", 0.7275, 0.5763, 0.4065], ["Ta", 0.7603, 0.1713, 0.3304], ["O", 0.6431, 0.0034, 0.7438], ["O", 0.3356, 0.221, 0.8832], ["O", 0.2955, 0.7946, 0.3273], ["O", 0.9442, 0.0948, 0.6175], ["O", 0.61, 0.1539, 0.5622], ["O", 0.4565, 0.2575, 0.5105], ["O", 0.7572, 0.2192, 0.7986], ["O", 0.9244, 0.2047, 0.7238], ["Ta", 0.1569, 0.5096, 0.4639], ["O", 0.5492, 0.8534, 0.6521], ["O", 0.1424, 0.1056, 0.3866], ["Ta", 0.5164, 0.47, 0.3083], ["O", 0.7252, 0.1395, 0.6484], ["O", 0.5615, 0.0577, 0.3409], ["H", 0.2391, 0.7637, 0.247], ["H", 0.9994, 0.6377, 0.2212], ["H", 0.1576, 0.6104, 0.2428], ["H", 0.439, 0.5663, 0.2335], ["H", 0.034, 0.797, 0.829], ["H", 0.2974, 0.2455, 0.9118], ["H", 0.774, 0.8899, 0.83], ["H", 0.4744, 0.7673, 0.8286]]}, "definitions": "The barrier for holes is the channel's valence edge less the insulator's, and that for electrons is the insulator's conduction edge less the channel's. By our own rule, the glass's valence edge passes over one filled level for every 20 anions, which in oxides usually puts it 0.2 to 0.7 eV under the highest, and with nitrogen can put it further. Its conduction edge passes over up to as many empty levels that are spread over fewer than ten atoms.", "run_times": ["r²SCAN and HSE06 on the channel in our DFT code, 2 runs (3 to 12 atoms): 24 to 45 s each on 16 vCPUs (AMD EPYC, Intel Xeon).", "melt, quench and vibrations of the glass with PET-MAD, 6 runs (102 atoms): 1,835 to 2,426 s each on 4 vCPUs (AMD EPYC).", "r²SCAN relaxation of the glass in our DFT code, 6 runs (102 atoms): 229 to 603 s each on 16 vCPUs (AMD EPYC).", "levels of the glass in our DFT code, once with HSE06 and twice with dielectric-dependent PBE0, 6 runs (102 atoms): 253 to 460 s each on 16 vCPUs (AMD EPYC, Intel Xeon).", "melt and quench of the film with PET-MAD, 16 runs (128 atoms): 971 to 2,256 s each on 4 vCPUs (AMD EPYC, Intel Xeon).", "relaxation of the sheet on the film with PET-MAD and D3, 16 runs (164 atoms): 318 to 765 s each on 4 vCPUs (AMD EPYC, Intel Xeon).", "r²SCAN+rVV10 relaxation of the stack in our DFT code, 16 runs (164 atoms): 89 to 148 s each on 16 vCPUs (AMD EPYC)."]}